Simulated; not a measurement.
{"formula": "Mg2Au9", "space_group": "C2/m", "property": "optical response and colour of a metal", "method": {"name": "r²SCAN", "program": "dft", "known_error": "In our tests on 21 metals, its reflectance near 633 nm missed the measured one by 4 percentage points in the median, but by 19 to 28 in copper, TiN and AuAl₂, and in an earlier test by 38 in VN."}, "notes": ["The spectrum is that of independent particles, without local fields or spin–orbit coupling. The free electrons' damping isn't calculated, but taken as 0.1 eV. The transitions between bands are smeared by 0.1 eV, and their lifetimes, which would smooth peaks and dips, are left out.", "A reflectance is a flat surface's at normal incidence, and the colour is that of its mirror reflection in daylight. They and ε are means over polarisations. The film is free-standing and has that mean ε, and the sunlight is AM1.5G. The sphere is far smaller than the wavelength, and a value for a range is a mean over photon energy.", "r²SCAN puts the filled d bands of Au too high, so any transitions from them begin too low, in a true metal by some tenths of an eV.", "The lowest plasmon is taken as the first energy at which ε₁ rises through zero with an ε₂ under 2, or under 5 if that zero is sharp."], "values": {"unscreened_plasma_energy_of_free_electrons_eV": 6.66, "least_unscreened_plasma_energy_over_polarisations_eV": 6.16, "polarisation_of_plasmon_and_onset": "in the direction in which the crystal conducts best", "lowest_plasmon_eV": null, "interband_onset_eV": null, "reflectance_percent": {"450 nm": 47, "550 nm": 74, "633 nm": 82, "650 nm": 83}, "permittivity_at_633_nm": {"ε1": -16, "ε2": 7.2}, "interband_ε2": {"0.5 eV": 108, "0.75 eV": 74, "1 eV": 39, "1.25 eV": 23, "1.5 eV": 13, "2 eV": 6.4, "3 eV": 8.4, "5 eV": 4.4}, "plasmonic_quality_−ε1/ε2_at_633_nm": 2.2, "colour_CIELAB": {"L*": 88, "a*": 0, "b*": 22, "C*": 22}, "sunlight_absorbed_by_an_opaque_piece_percent": 22, "daylight_through_a_10_nm_film_percent": 45, "width_of_hyperbolic_range_eV": 0.0, "absorption_of_a_small_sphere_in_water_um2_per_um3": {"400 to 700 nm": 27, "700 to 1350 nm": 1.8}, "mean_interband_ε2_from_800_to_2500_nm": 47}, "structure": {"cell": {"a": 14.845, "b": 4.103, "c": 6.526, "beta": 106.15}, "sites": [["Mg", "4i", 0.362, 0, 0.8151], ["Au", "2a", 0, 0, 0], ["Au", "4i", 0.0891, 0, 0.4479], ["Au", "4i", 0.1825, 0, 0.9085], ["Au", "4i", 0.2706, 0, 0.365], ["Au", "4i", 0.4539, 0, 0.2609]], "relaxed_in": "r²SCAN", "starting_structure": "a guess, made by putting other elements into another crystal's structure, and relaxing or resizing it with learned potentials"}, "ground_state": {"method": "r²SCAN", "program": "dft", "energy_above_hull_meV_per_atom": 0, "magnetic_order": "none"}, "notes_on_the_results": {"notes": ["The free electrons' plasma energy is 6.66 eV (6.9 at 34° from a, 6.9 along b and 6.2 at 50° from c). The plasmon is given for light polarised in the direction in which the crystal conducts best. That polarisation's ε₁ first rises through zero at 5.93 eV, but with an ε₂ of 3.9 that is too damped to count as a plasmon. With such a loss a zero counts only if its width is under a fifth of its energy, and this one's width is more than that energy. That polarisation has no plasmon up to 22 eV.", "Up to 8 eV, the mean ε₂ of the transitions between bands has a local peak of 8.5 at 3.1 eV. For light polarised in the direction in which the crystal conducts best, the ε₂ of the transitions between bands is already over 1 at 0.3 eV, the lowest energy that is looked at, so no onset is given.", "At 633 nm, depending on the polarisation, the reflectance runs from 80 to 84%, a contrast of 4 points.", "The absorption of a small sphere of it in water has no strong, clear peak between 0.5 and 5 eV, but rises to 89 μm² per μm³ by 5 eV. The sphere's plasmon needs ε₁ near −3.5 and a small ε₂.", "From 5.81 eV to 5.95 eV, ε₁ is negative for one polarisation and positive for another. But to count as hyperbolic it has to be larger in size than ε₂ in both, and no such range is 0.05 eV wide. Within that stretch it comes nearest at 5.90 eV, where ε is −0.07 + 3.9i along a and 0.07 + 4.0i perpendicular to the ab plane."]}, "run_times": {"this_property": ["r²SCAN single point with independent-particle optics (11 atoms, 360 k-points, 180-point k-mesh for the optics, 155 bands, k·p interpolation between the k-points): 53 s on 16 vCPUs (AMD EPYC)."]}}